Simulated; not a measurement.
{"formula": "Cr6Rh5Ir", "space_group": "Immm", "property": "electric field gradients and quadrupole couplings", "method": {"name": "r²SCAN", "program": "dft", "known_error": "These runs use the DFT code's usual PAW data, as the ground state did."}, "notes": ["The gradients are for atoms at rest. Vzz is the tensor's principal value of largest size. A coupling is the size of eQVzz/h, for the isotope's tabulated quadrupole moment Q (Stone, IAEA, INDC(NDS)-0833, 2021). A site's number counts its element's sites in the structure's order.", "Spin–orbit coupling is left out, which can move the gradients at and beside Ir. In our tests it moved some heavy elements' by next to nothing, and Bi's in Bi₂Se₃ by over half.", "The gradients are those of the magnetic state, whose order, uneven filling of the orbitals or slight distortion can give a site a gradient or an asymmetry that the structure's symmetry forbids. Where it makes a site's atoms differ, the largest is given. An NQR line leaves out the hyperfine field of that order, which would split it.", "The remaining notes are on the crystal's structure and ground state.", "r²SCAN can give a metal moments that are too large, or that the real one lacks, and can choose the wrong order.", "r²SCAN's large moments on Cr made several metals' volumes over 5% too large in our tests."], "caution": "Some of these results are doubtful; see the notes after them.", "structure": {"cell": {"a": 3.847, "b": 7.358, "c": 11.536}, "sites": [["Cr", "4g", 0, 0.2504, 0], ["Cr", "8l", 0, 0.2499, 0.3335], ["Rh", "2b", 0, 0.5, 0.5], ["Rh", "4i", 0, 0, 0.166], ["Rh", "4j", 0.5, 0, 0.333], ["Ir", "2c", 0.5, 0.5, 0]], "relaxed_in": "r²SCAN", "starting_structure": "a calculated one from the Alexandria database"}, "values": {"sites": {"Cr1": {"Vzz_1e21_V_per_m2": -0.88, "asymmetry": 0.43, "isotope": "53Cr", "quadrupole_coupling_size_MHz": 3.18, "highest_NQR_line_MHz": 1.64}, "Cr2": {"Vzz_1e21_V_per_m2": -0.91, "asymmetry": 0.08, "isotope": "53Cr", "quadrupole_coupling_size_MHz": 3.3, "highest_NQR_line_MHz": 1.65}, "Rh1": {"Vzz_1e21_V_per_m2": 3.06, "asymmetry": 0.05}, "Rh2": {"Vzz_1e21_V_per_m2": 2.71, "asymmetry": 0.03}, "Rh3": {"Vzz_1e21_V_per_m2": 3.37, "asymmetry": 0.01}, "Ir": {"Vzz_1e21_V_per_m2": 5.93, "asymmetry": 0.01, "Vzz_axis": "along b", "isotope": "191Ir", "quadrupole_coupling_size_MHz": 117, "highest_NQR_line_MHz": 58.5}}}, "ground_state": {"method": "r²SCAN", "program": "dft", "energy_above_hull_meV_per_atom": null, "magnetic_order": "antiferromagnetic"}, "notes_on_the_results": {"notes": ["At Ir, a coarser mesh of k-points changes the gradient by 8%.", "By Löwdin's projections in the DFT code, Ir's d orbitals hold 7.99 electrons, and dxy + dx²−y² − (dxz + dyz)/2 − dz² is −0.03, with z along the axis of Vzz. These counts move charge from anions to cations, so they compare only between sites with like neighbours, and to about 0.03 electron. A positive imbalance makes Vzz more positive, but uneven p orbitals, which aren't counted, often outweigh it.", "The gradient at Ir is less sure than the known error says.", "At Cr1, Cr2, Rh1, Rh2 and Rh3, a coarser mesh of k-points may change the gradient by up to a quarter, or by 0.04 × 10²¹ V/m² where it is small.", "The remaining notes are on the crystal's structure and ground state.", "We don't give the energy above the hull, which is in doubt."]}, "run_times": {"this_property": ["r²SCAN single point with electric field gradients (24 atoms, 576 k-points, spin-polarised): 2.1 min on 16 vCPUs (Intel Xeon).", "r²SCAN single point with electric field gradients on a coarser k-mesh as a check (24 atoms, 270 k-points, spin-polarised): 93 s on 16 vCPUs (Intel Xeon).", "r²SCAN single point (24 atoms, 270 k-points, spin-polarised): 47 s on 16 vCPUs (AMD EPYC).", "Together these used 71 vCPU-minutes."]}}